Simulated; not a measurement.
{"formula": "RbPbSb", "space_group": "P6_3mc", "property": "refractive index and optical absorption", "method": {"name": "r²SCAN with spin–orbit coupling, by independent particles, with the shift that would give HSE06's gap without the coupling, and without excitons, local fields or phonons", "program": "dft", "known_error": "In our tests it missed 15 measured gaps of compounds of Tl, Pb or Bi by 0.4 eV on average, mostly too low, and eight refractive indices were 4% too high."}, "notes": ["Each transition is smeared by 0.1 eV, which limits how well an onset is placed.", "The remaining notes are on the crystal's structure and ground state.", "The ground state's two gaps alone don't show whether spin–orbit coupling has inverted the bands.", "Without spin–orbit coupling, the gap in r²SCAN+rVV10 of a compound of Pb, Bi or Po can be far wider than the real one, as it is in PbTe and Bi₂Te₃.", "With spin–orbit coupling a gap in r²SCAN+rVV10 is usually too narrow, unless the bands are inverted, so it needn't be nearer the real one than the gap without."], "caution": "Some of these results are doubtful; see the notes after them.", "values": {"refractive_index_at_long_wavelengths": 3.76, "electronic_permittivity": 14.1, "refractive_index_at_589_nm": 3.65, "refractive_index_at_589_nm_by_polarisation": {"across c": 4.0, "along c": 2.85}, "birefringence_at_long_wavelengths": 0.936, "birefringence_at_589_nm": 1.145, "abbe_number": null, "onset_of_direct_absorption_at_1_per_μm_eV": 0.36, "onset_above_band_gap_eV": 0.05, "onset_of_direct_absorption_at_10_per_μm_eV": 1.25, "direct_absorption_at_589_nm_per_μm": 28, "efficiency_of_an_ideal_solar_cell_0.5_μm_thick_by_direct_absorption_percent": 5.5}, "structure": {"cell": {"a": 4.569, "c": 13.174}, "sites": [["Rb", "2b", "1/3", "2/3", 0], ["Pb", "2a", 0, 0, 0.2063], ["Sb", "2b", "1/3", "2/3", 0.315]], "relaxed_in": "r²SCAN+rVV10", "starting_structure": "a calculated one, made by putting other elements into a structure from the Materials Project or the Crystallography Open Database and relaxing it with the learned potential PET-OMat"}, "ground_state": {"method": "r²SCAN+rVV10", "program": "dft", "energy_above_hull_meV_per_atom": 0, "magnetic_order": "none"}, "notes_on_the_results": {"notes": ["Every transition is moved up by 0.10 eV, which without the coupling would make the least direct gap 0.82 eV, as in HSE06. The coupling narrows r²SCAN's least direct gap by 0.45 eV, to 0.26 eV, which the shift makes 0.36 eV. It narrows r²SCAN's band gap by 0.33 eV, and the same change turns the 0.64 eV in HSE06 into 0.32 eV.", "The polarisations' onsets lie close together: their spread, from where one reaches 1 per μm to where all do, is 0.01 eV.", "Up to 7 eV, the mean ε₂, smoothed by 0.1 eV, has peaks of 13 at 2.5 eV and 15 at 3.3 eV.", "Light of 589 nm lies above the direct gap, so the index there is the real part of a complex one, which we haven't tested and which can change fast with the wavelength. The mean index doesn't rise from 656 nm to 486, where it is 3.54 and 3.24, so it has no Abbe number.", "Sunlight (AM1.5G) offers 68.8 mA/cm² above the band gap of 0.32 eV, of which a film 500 nm thick on a mirror, with no reflection at its front, absorbs 66.1. With only the radiative loss of a perfect absorber with that gap, a film's efficiency would be 5.5%.", "Without the coupling, by the same functional and shift, absorption would reach 1 per μm at 0.82 eV, which is 0.18 eV above its band gap of 0.64 eV; at 589 nm the absorption would be 34 per μm and the index 3.83; a film's efficiency would be 17.9%.", "The coupling could be strong enough here to have inverted the bands, which this crystal's symmetry wouldn't show. If it has, this isn't an ordinary insulator's spectrum."]}, "run_times": {"this_property": ["r²SCAN single point, 2 runs (6 atoms): 6 s (50 k-points) and 9 s (192 k-points) on 4 vCPUs (AMD EPYC).", "r²SCAN single point with band energies, 5 runs (6 atoms, 147 k-points): from 7 s (bands at 10 k-points) to 17 s (bands at 58 k-points) on 4 vCPUs (AMD EPYC), summing to 50 s.", "HSE06 single point with band energies (6 atoms, 72 k-points, bands at 3 k-points): 22 s on 16 vCPUs (AMD EPYC).", "r²SCAN+SOC single point with band energies (6 atoms, 72 k-points, with a search for the band edges over many further k-points): 11 s on 16 vCPUs (AMD EPYC).", "r²SCAN+SOC ground state and band symmetries (6 atoms, 72 k-points): 24 s on 16 vCPUs (AMD EPYC).", "r²SCAN+SOC single point with independent-particle optics (6 atoms, 192 k-points, 12,288-point k-mesh for the optics, 158 bands): 7.4 min on 16 vCPUs (AMD EPYC).", "r²SCAN single point with independent-particle optics (6 atoms, 192 k-points, 12,288-point k-mesh for the optics, 79 bands): 87 s on 16 vCPUs (AMD EPYC).", "r²SCAN single point with independent-particle optics (6 atoms, 192 k-points, 79 bands, k·p interpolation between the k-points): 36 s on 4 vCPUs (AMD EPYC).", "Together these used 2.7 vCPU-hours."]}}